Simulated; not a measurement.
{"title": "Dissociative adsorption, on bare β-Si₃N₄(0001): H₂ dissociates at a bond to H", "sort": "dissociative adsorption", "process": "Steps of this sort occur in chemical vapour and atomic layer deposition. These molecules and this surface are one of many combinations that were calculated for comparison, and need not be a working process.", "equation": "H₂ → H* + H*", "notation": "A star marks what is bound to the surface.", "surface": "bare β-Si₃N₄(0001)", "molecules": ["H₂, hydrogen"], "series": [{"series": "on several surfaces: H₂ dissociates at a bond to H", "what_changes": "the surface", "here": "bare β-Si₃N₄(0001)"}, {"series": "on bare β-Si₃N₄(0001): HY dissociates at a bond to H", "what_changes": "the molecule HY", "here": "H₂"}], "method": {"slab": "The slab was cut from the bulk crystal, with five atomic planes. Its lowest layers are held at the bulk's places, and their cut bonds are capped with H. Its top was annealed with the learned potential PET-MAD-S 1.6, and r²SCAN+rVV10 then chose among several forms. The cell has r²SCAN+rVV10's own lattice constants. This is the cleaved face, whose threefold Si and twofold N atoms have states in the gap. The crystal's own narrow channels run straight through the slab, to its held back. For this record DFT relaxed all but the 60 held atoms of the slab's 123 (Si₄₅N₆₀H₁₈), in a periodic cell of 13.16 by 13.16 Å at 120° (1.50 nm²) that is 22.5 Å high. Any DFT that went into making the slab beforehand, as for its lattice constants, was done in our DFT code, another plane-wave PAW code.", "dft": "Plane-wave PAW DFT in VASP 6.6.1, with a cutoff of 500 eV, the Γ point alone, Gaussian smearing of 0.01 eV and a dipole correction. Each gas is one molecule in a box, at the same cutoff. The PAW datasets are VASP's H_GW, N_GW_new and Si, whose projectors are applied in real space on slabs. Structures were converged on r²SCAN+rVV10's own forces, to 0.03 eV/Å unless a doubt says otherwise, by our optimiser, in which a learned potential only chooses the next point. Each energy is then a single point from a fresh start, with its total moment held at a whole number. Where a closed shell on a slab had orbitals that polarise easily, or a narrow gap, a start with opposed moments was tried too, and a triplet if that won, if the gap was narrow or, in r²SCAN+rVV10, if one atom had filled and empty levels close together. A molecule with a small gap was tried at other total moments. Other methods began from r²SCAN+rVV10's moments, and on a slab kept an open shell's total. The lowest state is given, and that search can miss a lower one. The values in HSE06-D3(BJ), rev-vdW-DF2 and RPBE are such single points on r²SCAN+rVV10's structures, and not those methods' own minima or saddles. RPBE has no dispersion term, so can put a state that dispersion binds, as it does a large adsorbed molecule, far too high. Short launches in RPBE start each run, seed its spins, and print the charges of r²SCAN+rVV10's orbitals, which they then hold still. Their energies and forces, of which VASP can warn, aren't used.", "search": "Paths were searched with the potential PET-MAD (PET-MAD-S 1.6, learned from r²SCAN without spin), with D3(BJ) added. From 6 choices of reacting atoms it relaxed 189 poses with the bonds half made, tried to climb from 3 of them to saddles, and drove the bonds from 20 other starts, and found 7 paths, repeats included. The choices were of these sorts: with the molecule's H brought to an N atom bonded to two Si, and its H to a Si atom bonded to three N, across the bond between those; with the molecule's H brought to an N atom bonded to two Si, and its H to a Si atom bonded to three N; with the molecule's H brought to an N atom bonded to three Si, and its H to a Si atom bonded to three N, across the bond between those; with the molecule's H brought to an N atom bonded to three Si, and its H to a Si atom bonded to three N. A second learned potential made 117 further searches for saddles and relaxed 200 poses of the adsorbed gas. 3 of the lowest paths were then tried in DFT. The record gives one that runs downhill from the gas if there is one, and otherwise the lowest, preferring those without side reactions. A lower path, or another reaction altogether, may exist. Any barrier between the gas and the path's start wasn't searched for in DFT.", "zero_point_terms": "They are harmonic, from the vibrations of 9 atoms at and around the reacting bonds, with all the others held. Each is for r²SCAN+rVV10's own states, and needn't suit a method whose value is between others. DFT's are from central differences of 0.03 Å, which soften the turning of an X–H, so that a free H₂'s or HF's reads up to about 200i cm⁻¹. "}, "known_errors": ["This sort of step missed our check against measurements. Against 2 measured activation energies of water's and methanol's sticking on Si(001), with zero-point terms added, r²SCAN+rVV10 was off by 0.45 eV on average (123% of their mean size), and too low in each. On the same structures the error was 0.27 eV (74%) in HSE06-D3(BJ), 0.33 eV (92%) in rev-vdW-DF2, 0.15 eV (40%) in RPBE. An apparent activation energy of sticking is only a rough measure of the saddle's energy from the gas. No precursor was checked. These checks, and any counts of repeated searches, are from calculations in our DFT code, another code. On our DFT code's structures for 81 cases, VASP's barriers and energies differed from that code's by a mean 0.016 eV in r²SCAN+rVV10 (1.4% of their mean size), by 0.009 eV or less in HSE06-D3(BJ) and RPBE (under 1%), and by 0.031 eV in rev-vdW-DF2 (3%). In the 38 quickest of 64 cases that were repeated whole, r²SCAN+rVV10's values differed by a median 0.013 eV (1%). But three of those searches ended with another path or site, and had values up to fourfold, or 1.5 eV, apart.", "In 97 random steps of this kind, searched with one potential, a second search with twice the tries found a path more than 0.1 eV lower, or one with no barrier, in 16, where barriers averaged 0.9 eV. Three slower ones hadn't ended, and neither search can find a mechanism that wasn't among its routes.", "In our DFT code, a finer k-mesh moved barriers and reaction energies by under 0.01 eV on average (under 1%), and by 0.17 eV at most.", "Energies are electronic ones, extrapolated to no smearing, with no zero-point, thermal or entropy terms and no spin–orbit coupling. They hold for this slab and coverage, and the slab's size wasn't varied for this case."], "reacting_bonds": {"site_and_mechanism": "with the molecule's H brought to an N atom bonded to two Si, and its H to a Si atom bonded to three N", "bonds_to_form": ["H125–N101", "H124–Si86"], "bonds_to_break": ["H125–H124"]}, "outcome": "No barrier was found along this path. DFT followed it downhill to the reacted state. It starts 0.08 eV below the reactants apart, with the gas's nearest atom 3.3 Å from one of the surface's. That took a rough scan of the bonds' lengths out of a shallow minimum, which rose by no more than 0.01 eV. The gas can also stay whole, as the adsorbed complex, and the barrier from that is unknown.", "values": [{"quantity": "barrier from the path's start to its end", "definition": "No saddle was found, in r²SCAN+rVV10. The other methods didn't test that.", "eV": {"r²SCAN+rVV10": 0.0}}, {"quantity": "adsorption energy", "definition": "The energy of the adsorbed complex less that of the reactants apart. It's negative where the gas binds, before it reacts. Only places near the reacting sites were searched.", "eV": {"HSE06-D3(BJ)": -0.39, "rev-vdW-DF2": -0.26, "RPBE": -0.03}, "zero_point_term_to_add_eV": {"r²SCAN+rVV10": 0.13}}, {"quantity": "reaction energy", "definition": "The energy of the path's end less that of the reactants apart. It's negative where the step releases energy. The product is the minimum in which this path ends, and may not be the lowest.", "eV": {"r²SCAN+rVV10": -2.27, "HSE06-D3(BJ)": -2.35, "rev-vdW-DF2": -2.1, "RPBE": -1.85}, "agreement": "The slab's 3 methods with dispersion agree on the sign, and span 0.25 eV, or 11% of r²SCAN+rVV10's value. RPBE, without dispersion, has the same sign as r²SCAN+rVV10.", "zero_point_term_to_add_eV": {"r²SCAN+rVV10": 0.28}}, {"quantity": "reaction energy to the lowest product found", "definition": "The same equation's energy, to the lowest product of a separate search over sites and conformers, which a learned potential proposed and DFT relaxed. No path to that product was calculated. This case's series take this value. Its route or site, before it relaxed: with the molecule's H brought to an N atom bonded to two Si, and its H to a Si atom bonded to three N, across the bond between those. In it Si89 is bonded to H124, N101, N83 and N95; N101 is bonded to H125, Si65 and Si89; H124 is bonded to Si89; H125 is bonded to N101.", "eV": {"r²SCAN+rVV10": -2.88, "HSE06-D3(BJ)": -2.99, "rev-vdW-DF2": -2.67, "RPBE": -2.44}, "agreement": "The slab's 3 methods with dispersion agree on the sign, and span 0.32 eV, or 11% of r²SCAN+rVV10's value. RPBE, without dispersion, has the same sign as r²SCAN+rVV10."}], "notes": ["HSE06-D3(BJ)'s exact exchange is on VASP's coarser grid (PRECFOCK = Fast). "], "states": {"about": "All of these are r²SCAN+rVV10's, unless a key names another method. An atom's number is its place in the cell, and a bonded neighbour is any atom within about 1.3 times the sum of the covalent radii, which at a saddle can be a mere contact. Energies count from the surface before the step, with any arriving gas far away. Stiff vibrations are the harmonic ones above 1300 cm⁻¹, of the atoms around the reacting bonds alone. A slab's gap and edges are those of the whole thin slab at its k-points, surface states and underside included, so they aren't the material's own. Where a molecule has no bound empty level, its LUMO is a state of its box. The dipole is the whole cell's, and is positive where its positive end is on top. Bader's charges are from VASP's smooth valence density, in basins that critic2 found, and in tests lay up to 0.23 e from those of our DFT code (about 6% of Si's, and 10% of H's). ", "in_order": [{"state": "the surface before the step", "is": "a minimum", "bonded_neighbours_Å": {"Si86": "N97 1.60, N80 1.70, N95 1.74", "N101": "Si89 1.60, Si65 1.68"}, "bader_charges_e": {"Si86": 2.91, "N101": -2.15}, "gap_eV": {"r²SCAN+rVV10": 2.87, "HSE06-D3(BJ)": 3.77}, "band_edges_from_the_vacuum_eV": {"r²SCAN+rVV10": {"highest_filled": -6.21, "lowest_empty": -3.34}, "HSE06-D3(BJ)": {"highest_filled": -6.76, "lowest_empty": -2.99}}, "dipole_e_Å": -1.15}, {"state": "the arriving gas", "is": "a molecule of H₂", "lengths_Å": {"H125–H124": 0.74}, "stiff_vibrations_per_cm": [4388], "bonded_neighbours_Å": {"H124": "H125 0.74", "H125": "H124 0.74"}, "bader_charges_e": {"H124": 0.0, "H125": 0.0}, "homo_lumo_gap_eV": {"r²SCAN+rVV10": 10.86, "HSE06-D3(BJ)": 11.46}}, {"state": "the adsorbed complex", "is": "a minimum off the path, the lowest that was found with the gas whole, which may lie at another site", "lengths_Å": {"H125–H124": 0.78, "H124–Si88": 1.89, "H125–Si88": 1.97}, "stiff_vibrations_per_cm": [3765], "bonded_neighbours_Å": {"Si88": "N100 1.61, N82 1.71, N94 1.76, H124 1.89", "H124": "H125 0.78, Si88 1.89", "H125": "H124 0.78"}, "bader_charges_e": {"Si88": 2.97, "H124": -0.1, "H125": 0.1, "sum over the atoms from the gas": 0.0}, "gap_eV": {"r²SCAN+rVV10": 2.86, "HSE06-D3(BJ)": 3.76}, "dipole_e_Å": -0.99, "other_bonds_since_the_reactants": "Si88–H124 formed"}, {"state": "the path's start", "is": "no minimum, but the point from which DFT's free relaxation began, as the potential's search placed it", "energy_eV": -0.08, "lengths_Å": {"H125–N101": 3.43, "H124–Si86": 3.28, "H125–H124": 0.75}}, {"state": "the path's end", "is": "a minimum", "energy_eV": -2.27, "lengths_Å": {"H125–N101": 1.02, "H124–Si86": 1.47, "H125–H124": 2.4}, "stiff_vibrations_per_cm": [2248, 3458], "bonded_neighbours_Å": {"Si86": "H124 1.47, N97 1.63, N80 1.78, N95 1.87", "N101": "H125 1.02, Si89 1.67, Si65 1.76", "H124": "Si86 1.47", "H125": "N101 1.02"}, "bader_charges_e": {"Si86": 2.95, "N101": -1.98, "H124": -0.65, "H125": 0.49, "sum over the atoms from the gas": -0.16}, "gap_eV": {"r²SCAN+rVV10": 2.43, "HSE06-D3(BJ)": 3.28}, "dipole_e_Å": -1.05}]}, "structures": {"about": "Positions in Å of the reacting groups and the atoms that hold them, with the vacuum along +z. The slab is periodic in its plane, so two bonded atoms may be printed a cell apart. The minima and saddles are r²SCAN+rVV10's.", "the path's start": "Si65 5.09 9.17 11.64; N80 2.02 9.04 11.55; Si86 1.33 9.95 12.80; Si89 3.87 11.36 12.79; N95 2.19 11.39 13.26; N97 -0.25 9.97 13.04; N101 4.64 9.99 13.04; H124 1.92 8.91 15.86; H125 2.62 9.03 15.64", "the path's end": "Si65 5.10 9.14 11.56; N80 2.00 9.02 11.58; Si86 1.33 9.70 13.08; Si89 3.73 11.44 12.77; N95 2.13 11.38 13.26; N97 -0.28 9.91 13.03; N101 4.62 10.04 13.00; H124 1.96 8.99 14.22; H125 4.26 9.41 13.71"}, "run_times": ["search for the step's paths with the learned potential PET-MAD and D3(BJ) (125 atoms): 2,819 s on 16 vCPUs (AMD EPYC).", "first guesses at the step's saddles with the learned potential PET-MAD and D3(BJ) (125 atoms): 364 s on 16 vCPUs (AMD EPYC).", "searches for saddles and their ends with a learned potential, and not DFT, 3 runs (125 atoms): 2 to 182 s each on one shared H100.", "turning groups about their bonds, with no energies: 3 s on 4 vCPUs (AMD EPYC).", "relaxations with a learned potential, and not DFT, 2 runs (125 atoms): 35 to 47 s each on one shared H100.", "checks of the proposed structures with the learned potential PET-MAD and D3(BJ), 2 runs (125 atoms): 23 to 135 s each on 8 vCPUs (AMD EPYC).", "r²SCAN+rVV10 relaxation in VASP, with the learned potential PET-MAD choosing the steps, 6 runs (123 to 125 atoms): 263 to 1,095 s each on 32 vCPUs (AMD EPYC, Intel Xeon).", "r²SCAN+rVV10 single point in VASP, after a rough start in RPBE, 8 runs (123 to 125 atoms): 197 to 357 s each on 32 vCPUs (AMD EPYC, Intel Xeon).", "r²SCAN+rVV10 relaxation of a molecule in VASP, with the learned potential PET-MAD choosing the steps (2 atoms): 76 s on 8 vCPUs (AMD EPYC).", "r²SCAN+rVV10 single point of a molecule in VASP, after a rough start in RPBE (2 atoms): 79 s on 8 vCPUs (AMD EPYC).", "r²SCAN+rVV10 search for saddles and their ends in VASP, with the learned potential PET-MAD choosing the steps (125 atoms): 3,899 s on 32 vCPUs (AMD EPYC).", "search for the lowest product with the learned potential PET-MAD and D3(BJ) (125 atoms): 329 s on 16 vCPUs (Intel Xeon).", "rev-vdW-DF2 single point in VASP, after a rough start in RPBE, 4 runs (123 to 125 atoms): 114 to 197 s each on 16 vCPUs (AMD EPYC, Intel Xeon).", "RPBE single point in VASP, after a rough start in RPBE, 4 runs (123 to 125 atoms): 139 to 216 s each on 16 vCPUs (AMD EPYC).", "HSE06-D3(BJ) single point in VASP, after a rough start in RPBE, 4 runs (123 to 125 atoms): 367 to 450 s each on 32 vCPUs (AMD EPYC, Intel Xeon).", "rev-vdW-DF2 single point of a molecule in VASP, after a rough start in RPBE (2 atoms): 25 s on 8 vCPUs (AMD EPYC).", "RPBE single point of a molecule in VASP, after a rough start in RPBE (2 atoms): 20 s on 8 vCPUs (AMD EPYC).", "HSE06-D3(BJ) single point of a molecule in VASP, after a rough start in RPBE (2 atoms): 20 s on 8 vCPUs (AMD EPYC).", "r²SCAN+rVV10 force constants by finite differences in VASP, 3 runs (123 to 125 atoms): 2,680 to 5,257 s each on 32 vCPUs (AMD EPYC).", "r²SCAN+rVV10 force constants by finite differences in VASP (2 atoms): 261 s on 8 vCPUs (AMD EPYC)."]}